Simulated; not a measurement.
{"material": "amorphous SiO₂/largely crystalline HfO₂ with an oxide layer of 50% Lu and 50% Yb", "family": "dipole layers between amorphous silica and largely crystalline hafnia", "design": {"dopant": "Lu", "codopant": "Yb", "share": 50}, "added_cations_1e14_per_cm2": {"Lu": 3.63, "Yb": 3.63}, "method": "Learned potentials made this structure. NEP89 quenched the two films, and PET-MAD relaxed them, and then, with every mass set to 25 u, melted the middle of the stack at 5000 K, held it at 3200 K for 4.5 ps, cooled it to 1400 K in 9 ps and then to 100 K, and relaxed it. r²SCAN in VASP at 420 eV (PAW, Γ point, dipole correction) then relaxed it for up to 12 steps, towards 0.12 eV/Å. Atoms tagged 0 stayed where the potentials put them, and those tagged 2 moved as one body. A threshold shift is the vacuum step of a blank, which is the same stack with a layer of HfO₂, less this stack's. The learned potential is poor for open 4f shells, so it melted Lu in place of Yb, and only the DFT relaxation tells the two apart. There Yb is trivalent, with its 4f electrons held in the core, so their levels are left out of the gap. Our DFT code has no PAW file of Eu, Gd or Yb with 4f in the core, so VASP calculated these cells. The undoped ones are our DFT code's.", "check_against_measurements": "This method missed its check: for six elements, differences between mean shifts were 0.32 V off, where 0.25 was allowed and predicting no change gives 0.44. That supports a large change's direction, and not its size. The other quantities are unchecked. No measured shift was compared for Lu. No measured shift was compared for Yb.", "limits": "There is no silicon channel, gate metal or fixed charge, and the layer was put at the interface by hand. The potentials have no explicit long-range electrostatics. PET-MAD's energies favour large dipoles more than r²SCAN's do, so it probably exaggerates differences between layers. The slab's free faces can set its gap. The melt's height is fixed by an assumed volume for each oxide, which the added thickness mostly repeats.", "note": "This is one small glass. Its step scatters from glass to glass by 0.6 to 1.2 V, depending on the layer, so only the mean of many is a prediction. A state's shares are of its weight inside VASP's PAW spheres, and another division would give other shares.", "zero_of_the_shifts": "The blank only adds HfO₂ to HfO₂, which should shift nothing, yet its vacuum step lies 0.26 ± 0.05 V from that of the stack with no layer, for an unknown cause. So the zero of these shifts is unsure by about that much, and those from the blank were mostly more negative than the measured ones.", "threshold_shift_of_all_cells_V": {"mean": -0.288, "standard_error": 0.083, "cells": 128, "mean_from_the_stack_with_no_layer": -0.023}, "r2SCAN": {"vacuum_step_hafnia_less_silica_eV": -0.121, "slab_gap_eV": 3.956, "highest_filled_state_shares": {"O": 0.93, "Si": 0.0, "Hf": 0.07, "Lu": 0.0, "Yb": 0.0}, "lowest_empty_state_shares": {"O": 0.42, "Si": 0.18, "Hf": 0.06, "Lu": 0.17, "Yb": 0.16}, "threshold_shift_V": -1.524, "largest_force_left_eV_per_angstrom": 0.293, "dopants": {"Lu": {"effective_coordination_number": 5.06, "oxygen_bond_angstrom": 2.164, "share_of_its_oxygens_on_Si": 0.58, "share_of_its_oxygens_on_Hf": 0.47}, "Yb": {"effective_coordination_number": 5.06, "oxygen_bond_angstrom": 2.197, "share_of_its_oxygens_on_Si": 0.61, "share_of_its_oxygens_on_Hf": 0.5}}, "Si_O_Si_bridges": 40, "oxygens_on_one_Si": 16, "O_O_bonds": 0}, "structure_from_the_learned_potentials": {"cell_angstrom": [10.5, 10.5, 29.0], "elements": "O O O O O O Si Si Si O O O Si O Si Si Si Si O O O O O Si O O O Si O O Si O O O Si O O O Si O O Si O O O O O Si Si O Si O O O O O Si O O Si O Si O Si Si Si O O Si O O O O Hf Hf O Hf Hf O O Hf O O O Hf O O O O O O O Hf O Hf O O O O O Hf Hf O O O Hf Hf Hf O Hf O Hf O O O Hf O Hf O O O O O Hf O O O O O Hf O O Hf O Hf O O O Hf O O Hf Hf O Lu O Yb O O O Lu O O Yb Yb Yb O Lu O O O Lu O O", "tags": "11001100000011010001100001110101101101101100000100001011100001010101011112222112122221212122212121222122211211112112121221211112221211111111221211111111111111111111", "positions_angstrom": [[0.337, 9.905, 12.311], [3.028, 4.753, 10.012], [2.245, 6.961, 5.945], [9.739, 0.756, 5.158], [10.205, 10.494, 14.972], [6.162, 8.202, 11.782], [4.377, 3.445, 6.726], [8.325, 4.834, 6.506], [2.793, 5.748, 6.873], [3.972, 4.904, 6.094], [1.731, 2.239, 8.796], [9.006, 8.667, 5.486], [4.271, 1.119, 11.579], [3.71, 2.453, 10.78], [6.05, 4.673, 8.734], [7.409, 9.219, 11.482], [5.438, 9.182, 6.562], [8.047, 7.608, 6.283], [8.058, 1.578, 6.929], [3.995, 8.129, 13.46], [3.772, 7.26, 10.871], [2.16, 9.079, 7.695], [0.265, 2.458, 6.735], [9.608, 6.411, 8.517], [4.755, 3.789, 8.286], [6.822, 4.003, 10.047], [2.973, 1.893, 15.574], [9.739, 1.278, 15.866], [3.973, 8.956, 5.887], [1.347, 3.361, 11.209], [6.451, 1.424, 6.806], [4.646, 0.095, 10.393], [0.85, 7.418, 11.628], [10.213, 9.863, 7.365], [10.447, 8.735, 11.244], [10.442, 5.106, 12.695], [1.187, 9.284, 5.288], [5.433, 5.972, 9.476], [0.978, 6.435, 12.968], [9.506, 5.06, 7.619], [9.665, 2.716, 12.097], [1.737, 2.919, 15.414], [5.422, 9.258, 8.205], [1.712, 4.614, 7.345], [3.032, 2.526, 6.612], [6.487, 8.022, 6.156], [5.645, 2.652, 6.094], [4.783, 7.423, 12.202], [9.346, 2.083, 6.068], [3.34, 6.514, 8.185], [2.411, 8.58, 6.159], [6.914, 4.845, 7.353], [2.616, 7.027, 16.247], [8.411, 7.38, 7.892], [0.465, 9.378, 9.845], [7.13, 10.008, 10.071], [2.452, 3.201, 10.074], [0.404, 7.352, 8.288], [8.251, 6.157, 5.569], [1.647, 2.975, 7.367], [6.047, 0.08, 6.003], [3.821, 6.16, 9.672], [5.942, 1.275, 8.339], [0.496, 3.541, 12.554], [10.173, 9.781, 5.744], [5.797, 10.42, 9.256], [8.738, 3.546, 5.585], [7.643, 10.272, 12.665], [0.667, 8.96, 8.309], [1.199, 2.918, 13.855], [8.848, 8.437, 11.266], [5.468, 1.795, 12.447], [0.027, 6.705, 17.256], [1.985, 4.444, 22.31], [8.982, 4.438, 22.316], [0.233, 0.303, 22.018], [0.239, 7.028, 23.411], [7.079, 8.436, 19.58], [1.222, 1.555, 19.088], [7.236, 5.553, 22.031], [0.093, 10.4, 19.522], [7.236, 0.304, 22.025], [5.488, 5.884, 23.842], [0.218, 3.025, 21.827], [3.735, 1.775, 23.411], [6.844, 9.2, 17.794], [1.983, 0.635, 23.828], [6.482, 1.467, 18.854], [5.482, 3.072, 23.795], [2.366, 5.69, 13.199], [1.994, 8.328, 23.774], [3.752, 8.277, 21.823], [0.23, 1.776, 23.41], [8.731, 0.903, 17.037], [3.743, 7.03, 23.41], [0.589, 2.13, 16.317], [8.989, 8.325, 23.788], [8.993, 4.35, 20.075], [1.989, 5.888, 23.834], [1.977, 3.074, 23.777], [5.489, 9.69, 22.306], [1.898, 5.714, 17.694], [8.985, 0.63, 23.836], [3.738, 0.304, 22.016], [5.493, 8.326, 23.786], [7.444, 2.923, 19.709], [6.75, 0.558, 17.184], [5.488, 4.439, 22.319], [3.863, 4.769, 18.121], [3.788, 3.325, 19.604], [2.006, 4.115, 20.164], [5.735, 5.669, 18.164], [5.48, 0.63, 23.834], [0.271, 4.345, 18.078], [7.684, 6.679, 18.577], [7.232, 1.776, 23.418], [8.952, 2.239, 14.751], [8.984, 9.689, 22.309], [5.437, 9.46, 20.238], [8.992, 5.882, 23.84], [3.743, 3.025, 21.83], [5.209, 6.655, 16.396], [3.74, 5.552, 22.026], [7.39, 3.646, 14.881], [5.273, 7.096, 19.413], [9.217, 1.729, 19.744], [1.934, 9.626, 20.192], [8.976, 3.073, 23.794], [7.231, 3.023, 21.833], [1.987, 9.694, 22.303], [8.871, 9.436, 20.093], [0.235, 5.55, 22.025], [3.609, 8.396, 19.736], [7.448, 4.156, 12.916], [0.199, 3.154, 19.717], [5.262, 10.243, 15.774], [5.1, 5.941, 12.745], [8.37, 4.997, 15.896], [9.0, 5.393, 17.759], [5.607, 4.115, 20.113], [0.233, 8.275, 21.825], [7.241, 7.03, 23.417], [4.228, 8.543, 16.21], [7.242, 8.274, 21.828], [2.441, 0.653, 17.439], [7.219, 4.152, 18.054], [4.798, 1.495, 14.567], [3.808, 1.842, 18.439], [9.375, 5.943, 10.016], [2.526, 9.539, 15.474], [8.617, 4.423, 11.163], [0.714, 7.567, 14.109], [5.176, 3.828, 14.345], [5.515, 3.965, 12.128], [3.809, 5.58, 14.747], [2.191, 9.332, 13.412], [6.489, 2.065, 15.735], [9.366, 0.769, 13.095], [3.321, 0.505, 12.72], [2.415, 6.95, 19.098], [3.683, 9.315, 17.906], [0.716, 8.373, 16.14], [2.169, 4.398, 15.866], [0.611, 9.83, 17.719]]}, "structure_after_r2SCAN": {"cell_angstrom": [10.5, 10.5, 29.0], "elements": "O O O O O O Si Si Si O O O Si O Si Si Si Si O O O O O Si O O O Si O O Si O O O Si O O O Si O O Si O O O O O Si Si O Si O O O O O Si O O Si O Si O Si Si Si O O Si O O O O Hf Hf O Hf Hf O O Hf O O O Hf O O O O O O O Hf O Hf O O O O O Hf Hf O O O Hf Hf Hf O Hf O Hf O O O Hf O Hf O O O O O Hf O O O O O Hf O O Hf O Hf O O O Hf O O Hf Hf O Lu O Yb O O O Lu O O Yb Yb Yb O Lu O O O Lu O O", "tags": "11001100000011010001100001110101101101101100000100001011100001010101011112222112122221212122212121222122211211112112121221211112221211111111221211111111111111111111", "positions_angstrom": [[0.165, 9.911, 12.23], [3.039, 4.757, 10.02], [2.245, 6.961, 5.945], [9.739, 0.756, 5.158], [9.979, 10.452, 14.797], [6.068, 8.17, 11.782], [4.377, 3.445, 6.726], [8.325, 4.834, 6.506], [2.793, 5.748, 6.873], [3.972, 4.904, 6.094], [1.731, 2.239, 8.796], [9.006, 8.667, 5.486], [4.158, 1.071, 11.504], [3.614, 2.46, 10.796], [6.05, 4.673, 8.734], [7.309, 9.185, 11.486], [5.438, 9.182, 6.562], [8.047, 7.608, 6.283], [8.058, 1.578, 6.929], [3.882, 8.11, 13.453], [3.716, 7.297, 10.843], [2.16, 9.079, 7.695], [0.265, 2.458, 6.735], [9.608, 6.411, 8.517], [4.755, 3.789, 8.286], [6.776, 3.966, 10.022], [2.702, 1.778, 15.387], [9.498, 1.193, 15.73], [3.973, 8.956, 5.887], [1.235, 3.423, 11.113], [6.451, 1.424, 6.806], [4.497, 0.086, 10.281], [0.751, 7.426, 11.513], [10.213, 9.863, 7.365], [10.311, 8.732, 11.175], [10.275, 5.088, 12.608], [1.187, 9.284, 5.288], [5.426, 5.973, 9.478], [0.82, 6.404, 12.835], [9.506, 5.06, 7.619], [9.495, 2.732, 11.906], [1.476, 2.812, 15.252], [5.422, 9.258, 8.205], [1.712, 4.614, 7.345], [3.032, 2.526, 6.612], [6.487, 8.022, 6.156], [5.645, 2.652, 6.094], [4.688, 7.399, 12.206], [9.346, 2.083, 6.068], [3.34, 6.514, 8.185], [2.411, 8.58, 6.159], [6.914, 4.845, 7.353], [2.356, 6.937, 16.051], [8.411, 7.38, 7.892], [0.392, 9.408, 9.813], [7.033, 10.051, 10.118], [2.398, 3.231, 10.058], [0.404, 7.352, 8.288], [8.251, 6.157, 5.569], [1.647, 2.975, 7.367], [6.047, 0.08, 6.003], [3.815, 6.173, 9.675], [5.942, 1.275, 8.339], [0.323, 3.524, 12.414], [10.173, 9.781, 5.744], [5.737, 10.431, 9.249], [8.738, 3.546, 5.585], [7.572, 10.192, 12.69], [0.667, 8.96, 8.309], [0.954, 2.786, 13.684], [8.726, 8.391, 11.172], [5.371, 1.708, 12.362], [-0.235, 6.678, 17.097], [1.682, 4.412, 21.915], [8.679, 4.406, 21.921], [-0.07, 0.271, 21.624], [-0.064, 6.996, 23.017], [6.776, 8.347, 19.253], [0.928, 1.464, 18.813], [6.934, 5.522, 21.637], [-0.207, 10.331, 19.214], [6.934, 0.272, 21.63], [5.185, 5.852, 23.448], [-0.085, 2.993, 21.433], [3.432, 1.743, 23.016], [6.568, 9.052, 17.442], [1.68, 0.603, 23.434], [6.177, 1.376, 18.575], [5.179, 3.04, 23.401], [2.215, 5.67, 13.036], [1.691, 8.296, 23.38], [3.45, 8.245, 21.428], [-0.073, 1.744, 23.016], [8.46, 0.78, 16.861], [3.44, 6.998, 23.016], [0.341, 2.048, 16.176], [8.686, 8.293, 23.394], [8.699, 4.315, 19.661], [1.686, 5.856, 23.44], [1.674, 3.043, 23.383], [5.186, 9.658, 21.912], [1.614, 5.633, 17.488], [8.682, 0.598, 23.441], [3.435, 0.272, 21.622], [5.19, 8.294, 23.391], [7.16, 2.849, 19.334], [6.48, 0.432, 16.933], [5.185, 4.407, 21.924], [3.589, 4.72, 17.771], [3.505, 3.29, 19.254], [1.71, 4.084, 19.763], [5.475, 5.588, 17.896], [5.177, 0.598, 23.439], [-0.0, 4.266, 17.739], [7.375, 6.573, 18.327], [6.93, 1.744, 23.023], [8.737, 2.206, 14.633], [8.681, 9.657, 21.914], [5.152, 9.412, 19.867], [8.689, 5.85, 23.445], [3.44, 2.994, 21.435], [4.971, 6.57, 16.115], [3.438, 5.52, 21.632], [7.184, 3.592, 14.84], [4.979, 7.036, 19.1], [8.905, 1.703, 19.412], [1.662, 9.577, 19.817], [8.673, 3.041, 23.399], [6.928, 2.991, 21.438], [1.684, 9.662, 21.908], [8.556, 9.392, 19.729], [-0.068, 5.519, 21.631], [3.335, 8.326, 19.386], [7.251, 4.081, 12.885], [-0.084, 3.072, 19.352], [5.002, 10.172, 15.528], [4.964, 5.897, 12.693], [8.255, 4.992, 15.654], [8.756, 5.355, 17.546], [5.332, 4.098, 19.715], [-0.07, 8.243, 21.431], [6.938, 6.998, 23.023], [4.01, 8.455, 15.907], [6.94, 8.242, 21.433], [2.183, 0.524, 17.215], [6.932, 4.05, 17.627], [4.564, 1.465, 14.432], [3.511, 1.785, 18.143], [9.32, 5.916, 9.998], [2.259, 9.457, 15.273], [8.456, 4.474, 11.196], [0.472, 7.516, 13.949], [4.897, 3.732, 14.215], [5.342, 3.907, 12.086], [3.571, 5.464, 14.673], [2.021, 9.273, 13.234], [6.274, 1.966, 15.565], [9.23, 0.809, 12.977], [3.173, 0.445, 12.602], [2.131, 6.855, 18.879], [3.425, 9.236, 17.591], [0.47, 8.283, 15.946], [1.889, 4.307, 15.648], [0.334, 9.765, 17.434]]}, "run_times": ["melt and quench of 2 cells with the learned potential PET-MAD, 64 runs (164 atoms): 2,031 to 5,452 s each on 4 vCPUs (AMD EPYC, Intel Xeon).", "r²SCAN relaxation in VASP, 128 runs (164 atoms): 2,058 to 8,592 s each on 16 vCPUs (AMD EPYC, Intel Xeon).", "HSE06 single point in VASP, 4 runs (164 atoms): 1,301 to 2,022 s each on 16 vCPUs (AMD EPYC, Intel Xeon)."]}